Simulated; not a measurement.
{"formula": "NaBaInSe3", "space_group": "Cmcm", "property": "relaxed structure and formation energy", "method": {"name": "r²SCAN+rVV10", "program": "dft"}, "notes": ["A learned potential took the relaxation's first steps, and DFT finished it. No distortion of lower symmetry was looked for, except any that an order of spins or orbitals brings, so the crystal may be unstable against one.", "The hull is built from a list of measured and predicted phases of these elements, in the same method. Most of those were relaxed by a learned potential and then loosely by DFT, which in a few left the potential's cell as it was.", "A label such as Se1 counts that element's sites, in the structure's order.", "The formation energy is relative to bcc Na, bcc Ba, fcc In and trigonal Se.", "Our list of phases has no other structure of this formula, so none was compared.", "The gap in r²SCAN+rVV10 is typically 20 to 30% too narrow, by our tests."], "structure": {"cell": {"a": 4.307, "b": 14.591, "c": 10.886}, "sites": [["Na", "4a", 0, 0, 0], ["Ba", "4c", 0, 0.2545, 0.25], ["In", "4c", 0, 0.537, 0.25], ["Se", "4c", 0, 0.9283, 0.25], ["Se", "8f", 0, 0.3563, 0.5659]], "relaxed_in": "r²SCAN+rVV10", "before_relaxation": {"source": "a calculated one from the Alexandria database", "space_group": "Cmcm", "cell": {"a": 4.341, "b": 14.842, "c": 11.342}, "sites": [["Na", "4a", 0, 0, 0], ["Ba", "4c", 0, 0.2508, 0.25], ["In", "4c", 0, 0.5358, 0.25], ["Se", "4c", 0, 0.9264, 0.25], ["Se", "8f", 0, 0.3578, 0.5715]]}}, "values": {"formation_energy_eV_per_atom": -1.431, "energy_above_hull_meV_per_atom": 43, "cohesive_energy_eV_per_atom": 3.78, "band_gap_eV": 1.55, "gap_is_direct": true, "least_direct_gap_eV": 1.55, "density_g_per_cm3": 4.97, "volume_Å3_per_atom": 28.5, "magnetic_order": "none", "dimensions_of_bonding": 3, "is_polar": false, "nearest_neighbours_Å": {"In–Se": 2.54, "Na–Se": 2.92, "Ba–Se": 3.33}, "neighbours": {"Na": "6 Se (2 at 2.92 and 4 at 3.09 Å) [NaSe₆ octahedron]", "Ba": "8 Se (2 at 3.33, 4 at 3.36 and 2 at 3.75 Å)", "In": "4 Se (2 at 2.54 and 2 at 2.67 Å) [InSe₄ tetrahedron, angles 104 to 111°]", "Se1": "2 In at 2.67 Å, 2 Na at 2.92 Å and 2 Ba at 3.33 Å", "Se2": "1 In at 2.54 Å, 2 Na at 3.09 Å and 3 Ba (2 at 3.36 and 1 at 3.75 Å)"}, "shortest_distances_of_other_pairs_Å": {"Na–In": 3.51, "Ba–In": 3.83}, "lowest_mixture_of_other_formulas": [{"formula": "NaInSe2", "space_group": "R-3m", "share_of_atoms": 0.667, "formation_energy_eV_per_atom": -1.013, "structure_is_from": "the Materials Project"}, {"formula": "BaSe", "space_group": "Fm-3m", "share_of_atoms": 0.333, "formation_energy_eV_per_atom": -2.395, "structure_is_from": "the Materials Project"}], "energy_above_that_mixture_meV_per_atom": 43}, "notes_on_the_results": {"notes": ["Through its 6 Se, Na shares edges with 2 Na, 6 Ba and 4 In, and corners with 2 Na (Na–Se–Na 138°) and 4 Ba. Through its 8 Se, Ba shares faces with 2 Ba, edges with 6 Na, 4 Ba and 3 In, and corners with 4 Na and 4 In. Through its 4 Se, In shares edges with 4 Na and 3 Ba, and corners with 4 Ba and 2 In (In–Se–In 107°).", "No moments survive from a start with parallel spins.", "The band gap is direct, at Γ."], "on_the_method": {"known_error": "On compounds with a large volume per atom in our tests, it missed measured formation enthalpies by 0.06 eV per atom and volumes by 1.7% on average. Its competing phases and elements may have used any of our builds. Put on one zero, their energies agreed within 0.13 meV per atom in nine of ten, but about one magnetic run in fifty ended in another state."}}, "run_times": {"relaxation_and_ground_state": ["The learned potential PET-MAD, first guess at the structure, which DFT may not use (12 atoms): 12 s on 4 vCPUs (AMD EPYC).", "r²SCAN+rVV10 single point, 2 runs (12 atoms): 24 s (120 k-points) and 32 s (24 k-points, spin-polarised) on 4 vCPUs (Intel Xeon).", "r²SCAN+rVV10 relaxation (12 atoms, 24 k-points, 7 steps): 35 s on 4 vCPUs (Intel Xeon).", "r²SCAN+rVV10 single point with band energies (12 atoms, 48 k-points, bands at 52 k-points): 17 s on 16 vCPUs (Intel Xeon).", "r²SCAN+rVV10 single point with band energies, 2 runs (12 atoms, 48 k-points): 20 s (bands at 9 k-points) and 21 s (bands at 7 k-points) on 4 vCPUs (Intel Xeon).", "Together these used 14 vCPU-minutes."]}}